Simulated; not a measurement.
{"formula": "Ba2Zn3", "space_group": "Cmcm", "property": "orbital make-up of the electronic states", "method": {"name": "r²SCAN, with Löwdin's projections of the states", "program": "our DFT code", "known_error": "In our tests on 61 crystals, our DFT code and VASP agreed within 0.05 eV on a centre and 1 point on a share nine times in ten, but another choice of orbitals often changes a share by 10 to 60% of itself, and typically moves a centre by 0.1 eV, or by 0.3 for an early metal's d and 0.7 for a metal's p."}, "notes": ["Our DFT code projects the states on free atoms' orbitals, made orthogonal by Löwdin's method, and our own script averages over energy, so counts and shares are approximate.", "A shell's centre is the mean energy of the middle 80% of its filled states, over all its element's atoms, and its marks are the means around their 10% and 90% points. Its count includes its share of the bonds, so a formally empty shell has one too.", "In our tests against measurement (in arXiv:1505.05245 and arXiv:2007.11150), r²SCAN put the d states of Zn and Cd 1.6 to 3.2 eV too high.", "Energies are from the Fermi level, and states are counted down to −17 eV. A shell may have gaps between its marks, so its centre is a mean and needn't be a level. Weight in a distant band can pull a mark far out, and the centre too.", "Densities of states are of both spins, and are converged to about 5%, except beside narrow peaks and in dips. Those at the Fermi level are averaged over about 0.1 eV, so beside a steep edge they take in its tail.", "The empty d shell of Ba is projected on for the shares, and not for the counts.", "The d shell of Ba is wide enough to take in part of the neighbours' states, so its weight at the Fermi level can be too high.", "These states are calculated without spin–orbit coupling, which would split Ba 5p."], "caution": "Some of these results are doubtful; see the notes after them.", "structure": {"cell": {"a": 4.579, "b": 29.829, "c": 4.638}, "sites": [["Ba", "4c", 0, 0.0666, 0.25], ["Ba", "4c", 0, 0.8018, 0.25], ["Zn", "4c", 0, 0.3874, 0.25], ["Zn", "4c", 0, 0.4774, 0.25], ["Zn", "4c", 0, 0.6574, 0.25]], "relaxed_in": "r²SCAN", "starting_structure": "a guess, made by putting other elements into a known structure and scaling its cell"}, "values": {"filled_shells": {"Ba 5p": {"electrons_per_atom": 6.0, "centre_eV": -14.2, "lower_mark_eV": -14.5, "upper_mark_eV": -13.9}, "Zn 3d": {"electrons_per_atom": 10.0, "centre_eV": -7.38, "lower_mark_eV": -7.6, "upper_mark_eV": -7.1}}, "states_at_the_fermi_level_per_eV_per_atom": 0.8, "mean_states_per_eV_per_atom_in_ranges_from_the_fermi_level": {"−1.5 to 0 eV": 0.56, "−0.3 to 0 eV": 0.65, "0 to 0.3 eV": 1.03, "0 to 1.5 eV": 0.92}, "shares_at_the_fermi_level_percent": {"Ba 5d": 57, "the rest": 42}, "states_at_the_fermi_level_per_eV_per_atom_of_its_element": {"Ba 5d": 1.15, "Zn 3d": 0.005}}, "ground_state": {"method": "r²SCAN", "program": "our DFT code", "energy_above_hull_meV_per_atom": 33, "magnetic_order": "none"}, "notes_on_the_results": {"notes": ["Within 1.5 eV of the Fermi level the density of states, per eV and atom and averaged over about 0.1 eV, is highest (1.38) at +0.50 eV. It stays above half of that from −0.08 to +1.13 eV. Within 1.5 eV of the Fermi level it is lowest (0.26) at the lower end of that range.", "The rest of the states lies in shells that aren't named, such as most elements' outer s, or in no orbital, as between the atoms. At the Fermi level it is so large that the named shells are a poor description. Most metals' empty p shells aren't projected on, so their neighbours' counts and shares take in part of that weight.", "The remaining notes are on the crystal's structure and ground state.", "The crystal lies 33 meV per atom above another structure of this formula, one from Alexandria in space group Immm."]}, "run_times": {"this_property": ["Our DFT code, r²SCAN single point with density of states, 2 runs (10 atoms, 8×8×8 k-mesh, 3,150-point k-mesh for the density of states): 45 to 69 s each on 16 vCPUs (AMD EPYC).", "Of these, the runs added for the analysis of the shells (methods run: r²SCAN) used 18 vCPU-minutes.", "Of these, the runs added for the analysis of the Fermi level (methods run: r²SCAN) used 12 vCPU-minutes.", "A calculation may also rest on runs that weren't added for it."]}}